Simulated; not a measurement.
{"formula": "Fe3TeO8", "space_group": "P2", "property": "magnetic ordering temperature, exchange couplings and magnons", "method": {"name": "r²SCAN linear response, with a classical Monte Carlo", "program": "The DFT code and UppASD 6.0.2"}, "notes": ["The spins are turned slightly, with all the electrons free to relax, and the energy is mapped on E = −Σ J e·e over pairs of unit vectors, so a positive J favours parallel spins.", "In a ferrimagnet the Curie–Weiss temperature describes only the susceptibility far above the transition, and says little about the transition itself.", "The response leaves out the U with which the crystal was relaxed.", "The Curie–Weiss temperature is much rougher than an ordering temperature, and can have the wrong sign where couplings compete.", "A coupling's neighbours are the number of such pairs that an atom of its first site has, on average.", "An element's sites are numbered as they come in the structure.", "The values leave out spin–orbit coupling.", "The remaining notes are on the crystal's structure and ground state.", "In our tests on oxides, the gap in r²SCAN with a U missed measured ones by 0.5 eV on average, and was about as often too wide as too narrow.", "r²SCAN+U can choose the wrong magnetic order, or give one to a crystal that really has none."], "structure": {"cell": {"a": 4.554, "b": 5.546, "c": 4.953, "beta": 90.86}, "sites": [["Fe", "1a", 0, 0, 0], ["Fe", "1b", 0, 0.3188, 0.5], ["Fe", "1c", 0.5, 0.4798, 0], ["Te", "1d", 0.5, 0.8096, 0.5], ["O", "2e", 0.2098, 0.275, 0.8165], ["O", "2e", 0.247, 0.0443, 0.334], ["O", "2e", 0.2741, 0.7759, 0.8206], ["O", "2e", 0.269, 0.5507, 0.3315]], "relaxed_in": "r²SCAN+U (U = 2.5 eV on Fe)", "starting_structure": "a calculated one from the Alexandria database"}, "values": {"curie_temperature_K": 349, "mean_field_temperature_K": 527, "curie_weiss_temperature_K": -605, "model_keeps_the_order": true, "magnon_bandwidth_meV": 90, "spin_wave_stiffness_meV_Å2": 342, "exchange_stiffness_pJ_per_m": 4.4, "mean_spins_with_what_they_induce_μB": {"Fe1": 4.74, "Fe2": 3.94, "Fe3": 4.68}, "chief_couplings": [{"pair": "Fe1–Fe2", "distance_Å": 3.04, "neighbours": 2, "spins": "parallel", "J_meV": 0.0}, {"pair": "Fe1–Fe2", "distance_Å": 5.51, "neighbours": 2, "spins": "parallel", "J_meV": -1.6}, {"pair": "Fe2–Fe3", "distance_Å": 3.46, "neighbours": 2, "spins": "opposed", "J_meV": -25.8}, {"pair": "Fe2–Fe3", "distance_Å": 3.5, "neighbours": 2, "spins": "opposed", "J_meV": -25.5}, {"pair": "Fe1–Fe3", "distance_Å": 3.5, "neighbours": 2, "spins": "opposed", "J_meV": -30.3}, {"pair": "Fe1–Fe3", "distance_Å": 3.68, "neighbours": 2, "spins": "opposed", "J_meV": -17.0}, {"pair": "Fe1–Fe1", "distance_Å": 4.95, "neighbours": 2, "spins": "parallel", "J_meV": -3.1}, {"pair": "Fe1–Fe1", "distance_Å": 6.68, "neighbours": 2, "spins": "parallel", "J_meV": -3.8}]}, "ground_state": {"method": "r²SCAN+U", "program": "dft", "energy_above_hull_meV_per_atom": 71, "magnetic_order": "ferrimagnetic"}, "notes_on_the_results": {"notes": ["In this calculation it is an insulator, with a gap of 0.29 eV. That is judged on a k-mesh, between whose points so narrow a gap may close. The moment on O2 (0.16 μB) counts as induced, and not as a spin. Induced moments are by Hirshfeld's partitioning.", "All of one atom's couplings add up to: Fe1 +77.3, Fe2 +88.3, Fe3 +207 meV. In such a sum each counts as positive where it favours this order. The model fades them out between 7 and 14 Å, and each sum is of the faded ones, though the chief couplings are given whole. In the model, parallel spins lie 139 meV per spin above this order, with the structure held.", "In the model this order is stable against every small turn, so no spiral, canting or other order lies lower.", "The magnons are from linear spin-wave theory without anisotropy. Their stiffness is the geometric mean of three principal values that run from 260 to 400 meV Å².", "The response is on a k-mesh of 224 points, with a smearing of 0.05 eV.", "With the same couplings, quantum spins that all had one S would have mean-field and Curie–Weiss temperatures (S + 1)/S times as large as these classical ones. But the model's moments differ in size, and if the real spins do too, no such factor holds.", "For Cr, Mn, Fe and Ni, r²SCAN's couplings are usually too strong (judging by Alaei et al., arXiv:2504.15764). Classical spins order too low, which partly hides that in the temperature."]}, "run_times": {"this_property": ["r²SCAN single point (12 atoms, 108 k-points, spin-polarised, light settings): 46 s on 4 vCPUs (AMD EPYC).", "r²SCAN single point with exchange couplings (12 atoms, 224 k-points, spin-polarised): 8.2 min on 16 vCPUs (Intel Xeon).", "UppASD, classical Heisenberg Monte Carlo temperature scan with the model's ground state and spin waves (3 spins and 401 couplings per cell, supercells of some thousands of spins): 2.0 min on 2 vCPUs (AMD EPYC).", "Together these used 2.3 vCPU-hours."]}}